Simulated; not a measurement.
{"formula": "ScF3", "space_group": "R-3c", "property": "effective masses", "method": {"name": "r²SCAN without spin–orbit coupling or phonons, as the bare bands' conductivity masses, averaged over each edge's carriers at 300 K", "program": "The DFT code and BoltzTraP2 26.3.1", "known_error": "We have no test on bands as narrow as its holes', whose masses depend strongly on the functional, and whose real carriers often hop as small polarons, while in our tests the electrons' masses of 12 semiconductors were 8% off HSE06's."}, "notes": ["A carrier's mass is the harmonic mean over directions.", "The distance to the next band is the least at one k-point, among the states within 0.1 eV of the edge.", "The remaining notes are on the crystal's structure and ground state.", "The gap of a halide in r²SCAN is typically 25 to 35% too narrow, by our tests."], "caution": "The crystal's structure or ground state is in some doubt; see the notes after the results.", "structure": {"cell": {"a": 5.639, "c": 13.953}, "sites": [["Sc", "6b", 0, 0, 0], ["F", "18e", 0.4562, 0, 0.25]], "relaxed_in": "r²SCAN", "starting_structure": "a calculated one from the Open Quantum Materials Database"}, "values": {"electron_mass_mₑ": 1.9, "electron_masses_by_direction_mₑ": {"in the ab plane": 1.9, "along c": 1.9}, "electron_density_of_states_mass_mₑ": 8.1, "effective_density_of_conduction_states_at_300_K_per_cm3": 5.8e+20, "conduction_bottom_at": "Γ", "distance_to_the_next_conduction_band_eV": 0.0, "hole_mass_mₑ": 4.9, "hole_masses_by_direction_mₑ": {"in the ab plane": 4.8, "along c": 4.9}, "hole_density_of_states_mass_mₑ": 17, "effective_density_of_valence_states_at_300_K_per_cm3": 1.7e+21, "valence_top_at": "Γ", "distance_to_the_next_valence_band_eV": 0.0}, "ground_state": {"method": "r²SCAN", "program": "dft", "energy_above_hull_meV_per_atom": 0, "magnetic_order": "none"}, "notes_on_the_results": {"notes": ["Three bands meet at the conduction bottom, to within 5 meV.", "Two bands meet at the valence top, to within 5 meV.", "The remaining notes are on the crystal's structure and ground state.", "The crystal's relaxation moved far from the starting structure."]}, "run_times": {"this_property": ["r²SCAN single point with band energies, 3 runs (8 atoms, 4×4×4 k-mesh): from 6 s (bands at 49 k-points) to 7 s (bands at 133 k-points) on 4 vCPUs, summing to 19 s.", "r²SCAN single point with band energies, 4 runs (8 atoms, 4×4×4 k-mesh): from 6 s (bands at 273 k-points) to 7 s (bands at 320 k-points) on 16 vCPUs, summing to 25 s.", "BoltzTraP2, band interpolation and Boltzmann transport (8 atoms, 9 bands, 686 irreducible k-points): 38 s on 4 vCPUs (AMD EPYC).", "Together these used 10 vCPU-minutes."]}}